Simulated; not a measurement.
{"molecule": "MoMe(CO)2", "what": "How dicarbonyl(methyl)molybdenum ionises, takes up an electron and breaks into ions, in the gas", "formula": "C3H3MoO2", "ligands": {"Me": "methyl", "CO": "carbonyl"}, "about": "Each species is calculated as one molecule in vacuum, in its lowest form found. Molecules are chosen to fill series, and some have never been made.", "series": ["The ions of MMe(CO)2, in the gas", "The ions of Mo(CO)2X, in the gas", "The ions of MoMe(CO)ₙ, in the gas", "Ions by the loss of Me from MMe(CO)2, in the gas", "Ions by the loss of X from Mo(CO)2X, in the gas", "Ions by the loss of Me from MoMe(CO)ₙ, in the gas", "Ions by the loss of CO from MMe(CO)2, in the gas", "Ions by the loss of CO from Mo(CO)2X, in the gas", "Ions by the loss of CO from MoMe(CO)ₙ, in the gas"], "method": {"program": "PySCF 2.15.1, with density fitting. Our own code converges most of its orbitals, by direct minimisation, moves the atoms, and does some of its sums in a faster order.", "structures": "Relaxed in ωB97X-D3(BJ) and def2-TZVP (def2-SVP on C and H past 12 atoms), with core potentials beyond Kr, and with diffuse s and p functions for an anion. Differences of its forces gave the harmonic vibrations. Hirshfeld's charges and spins rest on spherical, spin-restricted Hartree–Fock atoms in their ground configurations, with fractional fillings.", "search": "A neutral's shapes, conformers and spins were searched with the learned potential OrbMol-v2, and then with DFT. Each ion was relaxed in its likely spins, first in def2-SVP, from the neutral's structure, from forms that the potential proposed and, with up to 8 atoms, from stretched and bent ones. It's the lowest form that any start reached, even if its bonds changed. Other isomers weren't searched for, and may lie lower.", "energies": "Differences of single points on those structures, with all electrons and scalar relativity (X2C), in x2c-TZVPPall with diffuse s, p and d functions (on H, x2c-TZVPall with a diffuse s). Each electronic state is the lowest found in ωB97X-D3(BJ), and the other methods start from it. Open shells are unrestricted, and so is a singlet where that was found to lower it. The main method is ωB97M-V, whose VV10 term is added after convergence, and B2GP-PLYP is a double hybrid. Each species has the spin that is lowest in ωB97M-V, unless all three other functionals put another lower. PBE0, and r²SCAN more so, tend to spread a hole or an extra electron too widely, which makes such ions too stable. An anion counts only if it holds its electron, in ωB97M-V and at its own structure, since the energy of one that doesn't depends on the basis.", "CCSD(T)": "On BHandHLYP's determinant of the same state, in x2c-QZVPPall with diffuse s to f functions (on H, x2c-TZVPPall with diffuse s and p). The empty orbitals are cut to the natural ones with fillings over about 10⁻⁴, and MP2 adds the rest. The valence is correlated, with the outer core of groups 1 to 12 and the filled d shell of groups 13 and 14. It isn't extrapolated to a complete basis.", "shared_terms": "Every method's value includes the same spin–orbit shift, from two-component X2C with Boettger's screening, in a split-valence basis, with 30% exact and 70% non-collinear Slater exchange, whose spin part is scaled where a transition metal's spin would otherwise change. In tests that scaling itself lowered a state by up to 0.14 eV (2% of an ionisation energy), and which states had it isn't recorded. The shift can also miss much of a degenerate level's lowering, which matters most in small radicals of heavy metals. Adiabatic values and thresholds are for 0 K, with the same unscaled zero-point energies. Vertical ones have none. An affinity is positive where the anion lies below the neutral.", "neutrals_whose_search_was_refined_in_PBE0-D3(BJ)_in_dft": ["Mo(CO)2", "CH3", "CO"]}, "checks_against_measurements": ["On 24 measured vertical ionisation energies of transition metals' compounds (d⁰ and d¹⁰ halides and oxides, metallocenes and two carbonyls), ωB97M-V is off by a mean of 0.22 eV (2.3%), which passes the limit of 5% that was set beforehand, as do its trends. It had no case like this one, so this counts as unchecked.", "On 23 measured adiabatic ionisation energies of transition metals' compounds (small oxides, carbonyls, Cp compounds and three monofluorides), ωB97M-V is off by a mean of 0.22 eV (2.9%), which passes the limit of 5% that was set beforehand, as do its trends. It had no case like this one, so this counts as unchecked.", "On 36 measured adiabatic electron affinities of transition metals' compounds (mostly oxides and carbonyls, with only two halides), ωB97M-V is off by a mean of 0.20 eV (9.8%), which passes the limit of 12% that was set beforehand, as do its trends. It had no case like this one, so this counts as unchecked.", "On 14 measured vertical detachment energies (two thirds of them of metal halides' closed-shell anions), ωB97M-V is off by a mean of 0.13 eV (2.7%), but that is too few to judge. It gave no value for 1 more. Its mean signed error is -2.0%, and its largest is 0.22 eV. Its differences between related molecules are 17% off, and 5 of the 5 that are clearly not zero have the right sign. The other methods' mean errors are PBE0-D3(BJ) 11.1% on 14, r²SCAN-D4 15.0% on 14, B2GP-PLYP-D3(BJ) 5.4% on 14, CCSD(T) 1.2% on 14.", "On 16 measured thresholds of dissociative ionisation (of halomethanes, three hydrides and three carbonyls), ωB97M-V is off by a mean of 0.25 eV (2.1%), which passes the limit of 3% that was set beforehand, as do its trends. It had no case like this one, so this counts as unchecked.", "Vertical affinities and the other thresholds have no check of their own."], "check_of_the_search": "120 of these molecules, of up to 25 atoms, were drawn at random and calculated again from other starts, with twice the search. Of 63 main-group ones, 59 kept their ionisation energies and adiabatic affinity within 0.05 eV (about 0.5% of an ionisation energy), and in 1 a value changed by over 0.2 eV or only one search found the ion. Of 57 with a transition metal, 54 kept their ionisation energies and adiabatic affinity within 0.05 eV (about 0.5% of an ionisation energy), and in none a value changed by over 0.2 eV or only one search found the ion.", "check_in_a_second_code": "Psi4 1.11 repeated ωB97M-V's single points for 56 small molecules drawn at random, from its own first guess and with no search for the electronic state. Of 99 adiabatic ionisation energies and affinities, 88 agree within 0.02 eV (about 0.2% of an ionisation energy, or 1% of an affinity), and 9 differ by over 0.1 eV. In 8 of those Psi4's total energies are the higher, as they would be if it stopped in a higher state. The median difference is 0.3 meV. ", "doubts": ["Some of these results are doubtful; see the notes after them."], "ionisation": {"vertical_ionisation_energy": {"eV": {"ωB97M-V": 7.39, "PBE0-D3(BJ)": 7.48, "r²SCAN-D4": 7.5, "B2GP-PLYP-D3(BJ)": 7.62, "CCSD(T)": 7.54}, "agreement": "They agree on its sign, and span 0.23 eV (3% of ωB97M-V's).", "of_which_eV": {"spin–orbit": 0.0}}, "adiabatic_ionisation_energy": {"eV": {"ωB97M-V": 6.98, "PBE0-D3(BJ)": 7.2, "r²SCAN-D4": 7.29, "B2GP-PLYP-D3(BJ)": 7.34, "CCSD(T)": 7.25}, "agreement": "They agree on its sign, and span 0.36 eV (5% of ωB97M-V's).", "of_which_eV": {"zero-point": 0.0, "spin–orbit": 0.0}}, "the_ion's_relaxation_from_the_neutral's_structure_in_ωB97M-V_eV": -0.4, "the_orbital_that_is_emptied_in_ωB97M-V": {"percent_on": {"Mo 4d": 69, "O 2p": 14, "C 2p": 11}, "rms_radius_Å": 1.7, "without_that_electron_it_is_a": "triplet"}}, "attachment": {"vertical_electron_affinity": {"eV": {"ωB97M-V": 1.13, "PBE0-D3(BJ)": 1.21, "r²SCAN-D4": 1.22, "B2GP-PLYP-D3(BJ)": 1.5, "CCSD(T)": 1.42}, "agreement": "They agree on its sign, and span 0.37 eV (33% of ωB97M-V's).", "of_which_eV": {"spin–orbit": 0.0}}, "adiabatic_electron_affinity": {"eV": {"ωB97M-V": 1.53, "PBE0-D3(BJ)": 1.57, "r²SCAN-D4": 1.55, "B2GP-PLYP-D3(BJ)": 1.62, "CCSD(T)": 1.71}, "agreement": "They agree on its sign, and span 0.18 eV (12% of ωB97M-V's).", "of_which_eV": {"zero-point": 0.05, "spin–orbit": 0.0}}, "anion's_vertical_detachment_energy": {"eV": {"ωB97M-V": 2.37, "PBE0-D3(BJ)": 2.46, "r²SCAN-D4": 2.52, "B2GP-PLYP-D3(BJ)": 2.71, "CCSD(T)": 2.6}, "agreement": "They agree on its sign, and span 0.34 eV (14% of ωB97M-V's).", "of_which_eV": {"spin–orbit": 0.0}}, "the_ion's_relaxation_from_the_neutral's_structure_in_ωB97M-V_eV": -0.35, "the_extra_electron's_orbital_in_the_relaxed_anion_in_ωB97M-V": {"percent_on": {"Mo 4d": 56, "O 2p": 22, "C 2p": 19}, "rms_radius_Å": 1.7, "without_that_electron_it_is_a": "quartet"}}, "breaking": {"a_threshold_is": "The least energy that an electron has to bring, for two parts at rest in their lowest forms. An ion can appear later than that, since no barrier or rate of breaking is calculated, and attachment happens only at the molecule's resonances, which aren't calculated either. A negative threshold means that the step gives out energy. To break a bond into neutrals or an ion pair, an electron usually has to excite the molecule first, which can take several eV more than the energy given. Only the breaks that are listed were calculated, and another, such as one within a ligand or the loss of H2 or HX, may need less.", "breaks": [{"parts": [{"species": "Mo(CO)2", "name": "dicarbonylmolybdenum", "spins": {"Mo(CO)2": "triplet", "Mo(CO)2⁺": "sextet", "Mo(CO)2⁻": "doublet"}, "in_ωB97M-V_eV": {"adiabatic ionisation energy": 6.62, "adiabatic electron affinity": 1.09}}, {"species": "CH3", "name": "methyl radical", "spins": {"CH3": "doublet", "CH3⁺": "singlet", "CH3⁻": "singlet"}, "in_ωB97M-V_eV": {"adiabatic ionisation energy": 9.74, "adiabatic electron affinity": 0.05}}], "thresholds": [{"bond dissociation energy at 0 K": "MoMe(CO)2 → Mo(CO)2 + CH3", "eV": {"ωB97M-V": 2.58, "PBE0-D3(BJ)": 2.52, "r²SCAN-D4": 2.47, "B2GP-PLYP-D3(BJ)": 2.56, "CCSD(T)": 2.58}, "agreement": "They agree on its sign, and span 0.11 eV (4% of ωB97M-V's).", "of_which_eV": {"zero-point": -0.14, "spin–orbit": 0.0}}, {"dissociative ionisation": "e⁻ + MoMe(CO)2 → Mo(CO)2⁺ + CH3 + 2 e⁻", "eV": {"ωB97M-V": 9.2, "PBE0-D3(BJ)": 9.6, "r²SCAN-D4": 9.79, "B2GP-PLYP-D3(BJ)": 9.69, "CCSD(T)": 9.38}, "agreement": "They agree on its sign, and span 0.59 eV (6% of ωB97M-V's).", "of_which_eV": {"zero-point": -0.18, "spin–orbit": 0.0}, "dissociation_energy_of_MoMe(CO)2⁺_into_these_in_ωB97M-V_eV": 2.23}, {"dissociative ionisation": "e⁻ + MoMe(CO)2 → Mo(CO)2 + CH3⁺ + 2 e⁻", "eV": {"ωB97M-V": 12.32, "PBE0-D3(BJ)": 12.52, "r²SCAN-D4": 12.62, "B2GP-PLYP-D3(BJ)": 12.34, "CCSD(T)": 12.38}, "agreement": "They agree on its sign, and span 0.30 eV (2% of ωB97M-V's).", "of_which_eV": {"zero-point": -0.09, "spin–orbit": 0.0}, "dissociation_energy_of_MoMe(CO)2⁺_into_these_in_ωB97M-V_eV": 5.34}, {"dissociative attachment": "e⁻ + MoMe(CO)2 → Mo(CO)2⁻ + CH3", "eV": {"ωB97M-V": 1.49, "PBE0-D3(BJ)": 1.25, "r²SCAN-D4": 1.08, "B2GP-PLYP-D3(BJ)": 1.22, "CCSD(T)": 1.11}, "agreement": "They agree on its sign, and span 0.41 eV (28% of ωB97M-V's).", "of_which_eV": {"zero-point": -0.15, "spin–orbit": 0.0}, "dissociation_energy_of_MoMe(CO)2⁻_into_these_in_ωB97M-V_eV": 3.02}, {"dissociative attachment": "e⁻ + MoMe(CO)2 → Mo(CO)2 + CH3⁻", "eV": {"ωB97M-V": 2.53, "PBE0-D3(BJ)": 2.6, "r²SCAN-D4": 2.6, "B2GP-PLYP-D3(BJ)": 2.61, "CCSD(T)": 2.52}, "agreement": "They agree on its sign, and span 0.09 eV (4% of ωB97M-V's).", "of_which_eV": {"zero-point": -0.17, "spin–orbit": 0.0}, "dissociation_energy_of_MoMe(CO)2⁻_into_these_in_ωB97M-V_eV": 4.05}, {"ion pair": "e⁻ + MoMe(CO)2 → Mo(CO)2⁺ + CH3⁻ + e⁻", "eV": {"ωB97M-V": 9.15, "PBE0-D3(BJ)": 9.67, "r²SCAN-D4": 9.92, "B2GP-PLYP-D3(BJ)": 9.74, "CCSD(T)": 9.33}, "agreement": "They agree on its sign, and span 0.77 eV (8% of ωB97M-V's).", "of_which_eV": {"zero-point": -0.21, "spin–orbit": 0.0}}]}, {"parts": [{"species": "MoMe(CO)", "name": "carbonyl(methyl)molybdenum", "spins": {"MoMe(CO)": "sextet", "MoMe(CO)⁺": "quintet", "MoMe(CO)⁻": "quintet"}, "in_ωB97M-V_eV": {"adiabatic ionisation energy": 6.79, "adiabatic electron affinity": 0.8}}, {"species": "CO", "name": "carbon monoxide", "spins": {"CO": "singlet", "CO⁺": "doublet"}, "in_ωB97M-V_eV": {"adiabatic ionisation energy": 14.21}, "notes": ["No form of CO⁻ was found that holds its electron and lies less than 1 eV above CO, in ωB97X-D3(BJ) and without zero-point energy."]}], "thresholds": [{"bond dissociation energy at 0 K": "MoMe(CO)2 → MoMe(CO) + CO", "eV": {"ωB97M-V": 1.46, "PBE0-D3(BJ)": 1.86, "r²SCAN-D4": 2.07, "B2GP-PLYP-D3(BJ)": 2.07, "CCSD(T)": 1.66}, "agreement": "They agree on its sign, and span 0.61 eV (42% of ωB97M-V's).", "of_which_eV": {"zero-point": -0.13, "spin–orbit": 0.0}}, {"dissociative ionisation": "e⁻ + MoMe(CO)2 → MoMe(CO)⁺ + CO + 2 e⁻", "eV": {"ωB97M-V": 8.25, "PBE0-D3(BJ)": 8.76, "r²SCAN-D4": 9.02, "B2GP-PLYP-D3(BJ)": 8.87, "CCSD(T)": 8.57}, "agreement": "They agree on its sign, and span 0.77 eV (9% of ωB97M-V's).", "of_which_eV": {"zero-point": -0.1, "spin–orbit": 0.0}, "dissociation_energy_of_MoMe(CO)2⁺_into_these_in_ωB97M-V_eV": 1.28}, {"dissociative ionisation": "e⁻ + MoMe(CO)2 → MoMe(CO) + CO⁺ + 2 e⁻", "eV": {"ωB97M-V": 15.68, "PBE0-D3(BJ)": 15.84, "r²SCAN-D4": 15.9, "B2GP-PLYP-D3(BJ)": 16.1, "CCSD(T)": 15.66}, "agreement": "They agree on its sign, and span 0.44 eV (3% of ωB97M-V's).", "of_which_eV": {"zero-point": -0.13, "spin–orbit": 0.0}, "dissociation_energy_of_MoMe(CO)2⁺_into_these_in_ωB97M-V_eV": 8.7}, {"dissociative attachment": "e⁻ + MoMe(CO)2 → MoMe(CO)⁻ + CO", "eV": {"ωB97M-V": 0.66, "PBE0-D3(BJ)": 0.92, "r²SCAN-D4": 1.09, "B2GP-PLYP-D3(BJ)": 1.27, "CCSD(T)": 0.68}, "agreement": "They agree on its sign, and span 0.61 eV (92% of ωB97M-V's).", "of_which_eV": {"zero-point": -0.17, "spin–orbit": 0.0}, "dissociation_energy_of_MoMe(CO)2⁻_into_these_in_ωB97M-V_eV": 2.19}, {"ion pair": "e⁻ + MoMe(CO)2 → MoMe(CO)⁻ + CO⁺ + e⁻", "eV": {"ωB97M-V": 14.87, "PBE0-D3(BJ)": 14.9, "r²SCAN-D4": 14.93, "B2GP-PLYP-D3(BJ)": 15.29, "CCSD(T)": 14.68}, "agreement": "They agree on its sign, and span 0.61 eV (4% of ωB97M-V's).", "of_which_eV": {"zero-point": -0.16, "spin–orbit": 0.0}}]}], "notes": ["In ωB97M-V the lowest dissociative ionisation here is e⁻ + MoMe(CO)2 → MoMe(CO)⁺ + CO + 2 e⁻, at 8.25 eV. It's the lowest in the other methods too.", "In ωB97M-V the lowest dissociative attachment here is e⁻ + MoMe(CO)2 → MoMe(CO)⁻ + CO, at 0.66 eV. Another is lower in r²SCAN-D4 and B2GP-PLYP-D3(BJ)."]}, "structures": [{"species": "MoMe(CO)2", "spin": "doublet", "⟨S²⟩_in_ωB97M-V": 0.76, "spins_relaxed": ["doublet", "quartet", "sextet"], "electronic_energies_of_other_low_spins_over_this_one_eV": {"quartet": {"ωB97M-V": 0.39, "PBE0-D3(BJ)": 0.45, "r²SCAN-D4": 0.52, "B2GP-PLYP-D3(BJ)": 0.67}}, "starts_relaxed": {"by the learned potential": 42, "by DFT": 5}, "in_ωB97X-D3(BJ)": {"parts": [{"part": "Mo", "count": 1, "Hirshfeld_charge_e": 0.52, "Hirshfeld_spin": 0.78}, {"part": "Me", "count": 1, "distances_Å": {"Mo–C": 2.086}, "Hirshfeld_charge_e": -0.18, "Hirshfeld_spin": 0.04}, {"part": "CO", "count": 2, "distances_Å": {"Mo–C": 1.908}, "Hirshfeld_charge_e": -0.17, "Hirshfeld_spin": 0.09}], "angles_degrees": {"C–Mo–C": [77, 100]}, "zero_point_energy_eV": 1.383, "atoms_Å": "Mo 0.000 0.000 0.000; C 0.020 -2.072 0.240; H -0.947 -2.418 -0.171; H 0.806 -2.703 -0.172; H -0.013 -2.236 1.333; C 1.860 0.377 0.200; O 3.000 0.549 0.246; C 0.604 0.133 -1.805; O 1.050 0.171 -2.869"}}, {"species": "MoMe(CO)2⁺", "spin": "triplet", "⟨S²⟩_in_ωB97M-V": 2.01, "spins_relaxed": ["singlet", "triplet", "quintet"], "electronic_energies_of_other_low_spins_over_this_one_eV": {"quintet": {"ωB97M-V": 0.23, "PBE0-D3(BJ)": 0.39, "r²SCAN-D4": 0.54, "B2GP-PLYP-D3(BJ)": 0.35}, "singlet": {"ωB97M-V": 0.3, "PBE0-D3(BJ)": 0.3, "r²SCAN-D4": 0.29, "B2GP-PLYP-D3(BJ)": 0.29, "note": "This is a mixture of spins (⟨S²⟩ is 0.98 in ωB97M-V), so the pure singlet's gap may differ much. It's probably about twice as large."}}, "starts_relaxed": {"by the learned potential": 54, "by DFT": 6}, "in_ωB97X-D3(BJ)": {"parts": [{"part": "Mo", "count": 1, "Hirshfeld_charge_e": 0.79, "Hirshfeld_spin": 1.67}, {"part": "Me", "count": 1, "distances_Å": {"Mo–C": 2.035}, "Hirshfeld_charge_e": 0.01, "Hirshfeld_spin": 0.09}, {"part": "CO", "count": 2, "distances_Å": {"Mo–C": 2.007}, "Hirshfeld_charge_e": 0.1, "Hirshfeld_spin": 0.12}], "angles_degrees": {"C–Mo–C": [88, 98]}, "zero_point_energy_eV": 1.378, "atoms_Å": "Mo 0.000 0.000 0.000; C 1.179 1.083 -1.257; H 0.611 2.007 -1.459; H 2.076 1.332 -0.664; H 1.487 0.637 -2.203; C 0.983 -1.746 -0.125; O 1.545 -2.716 -0.250; C -1.294 -0.704 -1.364; O -1.977 -1.105 -2.167"}}, {"species": "MoMe(CO)2⁻", "spin": "triplet", "⟨S²⟩_in_ωB97M-V": 2.02, "spins_relaxed": ["singlet", "triplet", "quintet"], "electronic_energies_of_other_low_spins_over_this_one_eV": {"singlet": {"ωB97M-V": 0.1, "PBE0-D3(BJ)": 0.05, "r²SCAN-D4": -0.04, "B2GP-PLYP-D3(BJ)": -0.19}}, "starts_relaxed": {"by the learned potential": 54, "by DFT": 7}, "in_ωB97X-D3(BJ)": {"parts": [{"part": "Mo", "count": 1, "Hirshfeld_charge_e": 0.22, "Hirshfeld_spin": 1.82}, {"part": "Me", "count": 1, "distances_Å": {"Mo–C": 2.273}, "Hirshfeld_charge_e": -0.43, "Hirshfeld_spin": 0.03}, {"part": "CO", "count": 1, "distances_Å": {"Mo–C": 1.908}, "Hirshfeld_charge_e": -0.4, "Hirshfeld_spin": 0.04}, {"part": "CO", "count": 1, "distances_Å": {"Mo–C": 1.926}, "Hirshfeld_charge_e": -0.39, "Hirshfeld_spin": 0.1}], "angles_degrees": {"C–Mo–C": [70, 141, 149]}, "zero_point_energy_eV": 1.333, "atoms_Å": "Mo 0.000 0.000 0.000; C 2.187 0.563 0.262; H 2.758 0.616 -0.677; H 2.343 1.516 0.788; H 2.671 -0.214 0.877; C -1.621 0.638 -0.778; O -2.633 1.011 -1.251; C -1.428 -1.255 0.310; O -2.318 -2.002 0.481"}}], "notes_on_the_results": {"doubts": ["ωB97M-V is 0.38 eV from CCSD(T) for e⁻ + MoMe(CO)2 → Mo(CO)2⁻ + CH3, so the main value is unsure.", "CCSD(T) is unsure, since its triples move it by 0.98 eV for e⁻ + MoMe(CO)2 → Mo(CO)2⁺ + CH3 + 2 e⁻ (and over 0.6 eV for 4 more thresholds).", "The methods disagree on the spin of MoMe(CO)2⁻: the singlet is lower in r²SCAN-D4 and B2GP-PLYP-D3(BJ), by up to 0.19 eV. The relaxed MoMe(CO)2⁻ is taken as the triplet in every method.", "The singlet of Mo(CO)2 lies too close to its triplet to be sure of its spin.", "The methods disagree on the spin of MoMe(CO)⁻: the triplet is lower in r²SCAN-D4 and B2GP-PLYP-D3(BJ), by up to 0.07 eV. The relaxed MoMe(CO)⁻ is taken as the quintet in every method.", "The methods disagree on the spin of MoMe(CO)⁻: the singlet is lower in B2GP-PLYP-D3(BJ), by up to 0.27 eV. The relaxed MoMe(CO)⁻ is taken as the quintet in every method."]}, "run_times": ["search over shapes, conformers and spins, with the learned potential OrbMol-v2, 2 runs (7 to 9 atoms): 39 to 67 s each on 4 vCPUs (AMD EPYC).", "ωB97X-D3(BJ) relaxations of a neutral species, with its vibrations, and its single points in four functionals and with spin–orbit coupling, and its ions at that structure, its Hartree–Fock orbitals and its dipole in small fields, in PySCF (9 atoms): 1,080 s on 8 vCPUs (AMD EPYC).", "CCSD(T) in a quadruple-zeta basis, in PySCF, 12 runs (5 to 9 atoms): 328 to 1,924 s each on 16 vCPUs (AMD EPYC, Intel Xeon).", "search over the ions' shapes, conformers and spins, with the learned potential OrbMol-v2, 4 runs (4 to 9 atoms): 24 to 90 s each on 4 vCPUs (AMD EPYC).", "ωB97X-D3(BJ) relaxations of a cation, with its vibrations, and its single points in four functionals and with spin–orbit coupling, in PySCF (9 atoms): 1,037 s on 8 vCPUs (Intel Xeon).", "ωB97X-D3(BJ) relaxations of an anion, with its vibrations, and its single points in four functionals and with spin–orbit coupling, in PySCF (9 atoms): 1,136 s on 8 vCPUs (Intel Xeon).", "ωB97X-D3(BJ) relaxations of a neutral species, with its vibrations, and its single points in four functionals and with spin–orbit coupling, and its ions at that structure, its Hartree–Fock orbitals and its dipole in small fields, in PySCF, 4 runs (2 to 7 atoms): 21 to 1,445 s each on 4 vCPUs (AMD EPYC).", "ωB97X-D3(BJ) relaxations of a cation, with its vibrations, and its single points in four functionals and with spin–orbit coupling, in PySCF, 4 runs (2 to 7 atoms): 17 to 1,407 s each on 4 vCPUs (AMD EPYC, Intel Xeon).", "ωB97X-D3(BJ) relaxations of an anion, with its vibrations, and its single points in four functionals and with spin–orbit coupling, in PySCF, 3 runs (4 to 7 atoms): 29 to 1,877 s each on 4 vCPUs (AMD EPYC).", "CCSD(T) in a quadruple-zeta basis, in PySCF, 5 runs (2 to 4 atoms): 7 to 14 s each on 4 vCPUs (AMD EPYC).", "CCSD(T) in a quadruple-zeta basis, in PySCF, 6 runs (7 atoms): 394 to 774 s each on 8 vCPUs (AMD EPYC, Intel Xeon).", "ωB97X-D3(BJ) relaxations of an anion, in PySCF (2 atoms): 14 s on 4 vCPUs (AMD EPYC)."]}